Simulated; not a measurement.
{"formula": "Sr2Ag2Al", "space_group": "C2/m", "property": "Bader charges", "method": {"name": "r²SCAN, with Bader's analysis of the density", "program": "our DFT code", "known_error": "In our tests on over 100 crystals, our DFT code's and VASP's mean charges of an element differed by 0.01 e in the median, and by about 0.3 e at most, in perchlorates, where our DFT code's match a calculation with all the electrons."}, "notes": ["A Bader charge is not an oxidation state: in a salt it's usually smaller, and in an alloy it also counts how the atoms share the space.", "Our own script averages the atoms' charges, and gives any maximum of the density on a bond between two like atoms of a non-metal or metalloid to those atoms.", "Electrons between the atoms, as in an electride, count as an atom's unless the density has a maximum there."], "values": {"mean_charges_e": {"Sr": 1.3, "Ag": -1.46, "Al": 0.32}, "mean_basin_volumes_Å3": {"Sr": 22.6, "Ag": 36.8, "Al": 21.2}}, "structure": {"cell": {"a": 11.926, "b": 4.667, "c": 11.455, "beta": 118.55}, "sites": [["Sr", "4i", 0.0027, 0, 0.3336], ["Sr", "4i", 0.1917, 0, 0.1156], ["Ag", "4i", 0.351, 0, 0.44], ["Ag", "4i", 0.5021, 0, 0.1258], ["Al", "4i", 0.2728, 0, 0.6282]], "relaxed_in": "r²SCAN", "starting_structure": "a calculated one from the Alexandria database"}, "ground_state": {"method": "r²SCAN", "program": "our DFT code", "energy_above_hull_meV_per_atom": 32, "magnetic_order": "none"}, "notes_on_the_results": {"notes": ["The remaining notes are on the crystal's structure and ground state.", "Another structure of this formula, one from Alexandria in space group Immm, lies 26 meV per atom below the crystal."]}, "run_times": {"this_property": ["Our DFT code, r²SCAN single point with Bader charges (10 atoms, 450 k-points): 20 s on 16 vCPUs (Intel Xeon)."]}}